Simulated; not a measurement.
{"formula": "TlReCl4", "space_group": "P-1", "property": "Bader charges", "method": {"name": "r²SCAN+rVV10, with Bader's analysis of the density", "program": "our DFT code", "known_error": "In our tests on over 100 crystals, our DFT code's and VASP's mean charges of an element differed by 0.01 e in the median, and by about 0.3 e at most, in perchlorates, where our DFT code's match a calculation with all the electrons."}, "notes": ["A Bader charge is not an oxidation state: in a salt it's usually smaller, and in an alloy it also counts how the atoms share the space.", "Our own script averages the atoms' charges, and gives any maximum of the density on a bond between two like atoms of a non-metal or metalloid to those atoms.", "The values leave out spin–orbit coupling.", "The remaining notes are on the crystal's structure and ground state.", "Without a U, the gap in r²SCAN+rVV10 of a compound with moments on an open d shell can be several times too narrow.", "The magnetic orders were compared without spin–orbit coupling, which is strong on Re, and can change which is lowest.", "r²SCAN+rVV10 can choose the wrong magnetic order, or give one to a crystal that really has none."], "caution": "The crystal's structure or ground state is in some doubt; see the notes after the results.", "structure": {"cell": {"a": 6.553, "b": 7.69, "c": 7.739, "alpha": 106.97, "beta": 102.13, "gamma": 112.76}, "sites": [["Tl", "2i", 0.1749, 0.3845, 0.0494], ["Re", "2i", 0.1944, 0.0652, 0.525], ["Cl", "2i", 0.2037, 1.0765, 0.2298], ["Cl", "2i", 0.2341, 0.7666, 0.4275], ["Cl", "2i", 0.3226, 0.4204, 0.6466], ["Cl", "2i", 0.3734, 0.1171, 0.8443]], "relaxed_in": "r²SCAN+rVV10", "starting_structure": "a calculated one from the Alexandria database"}, "values": {"mean_charges_e": {"Tl": 0.76, "Re": 1.38, "Cl": -0.53}, "mean_basin_volumes_Å3": {"Tl": 30.3, "Re": 15.1, "Cl": 27.6}}, "ground_state": {"method": "r²SCAN+rVV10", "program": "our DFT code", "energy_above_hull_meV_per_atom": 67, "magnetic_order": "antiferromagnetic"}, "notes_on_the_results": {"notes": ["The basins leave out 3% of the cell, where the density is under 0.001 electrons per bohr³.", "The remaining notes are on the crystal's structure and ground state.", "The crystal's relaxation moved far from the starting structure."]}, "run_times": {"this_property": ["Our DFT code, r²SCAN+rVV10 single point with Bader charges (12 atoms, 120 k-points, spin-polarised): 40 s on 16 vCPUs (AMD EPYC)."]}}